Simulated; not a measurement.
{"formula": "NbRu3", "space_group": "Pm-3m", "property": "pair of antisites", "of": {"defect": "Nb and Ru on each other's sites", "charge": 0}, "method": {"name": "r²SCAN supercell, relaxed in a fixed cell", "program": "dft", "known_error": "It wasn't checked against measurement; in seven tests a larger cell changed it by up to 0.34 eV, and may change it by more where the two atoms aren't neighbours or leave their sites."}, "notes": ["Two nearby atoms of unlike elements, from among Nb and Ru, were exchanged in a supercell of 48 atoms that repeats every 9.5 Å, and all atoms were relaxed in the fixed cell."], "structure": {"cell": {"a": 3.872}, "sites": [["Nb", "1a", 0, 0, 0], ["Ru", "3c", 0, 0.5, 0.5]], "relaxed_in": "r²SCAN", "starting_structure": "a calculated one from the Materials Project"}, "values": {"energy_to_exchange_two_nearby_atoms_eV": 1.04}, "ground_state": {"method": "r²SCAN", "program": "dft", "energy_above_hull_meV_per_atom": 25, "magnetic_order": "none"}, "notes_on_the_results": {"notes": ["The pair is Nb–Ru (2.74 Å), whose exchange takes 1.04 eV.", "The mean distance to the atoms that were nearest to each site goes from 2.74 to 2.68 Å with Ru on Nb's site and from 2.74 to 2.78 Å with Nb on Ru's site.", "A learned potential (PET-OMat) gave DFT its first guess, and found no other low minimum by pushing the atoms around this pair, leaving aside any in which it goes back."]}, "run_times": {"this_property": ["The learned potential PET-OMat, relaxations of a supercell with an antisite pair (48 atoms, 1 defect position): 19 s on 16 vCPUs (AMD EPYC).", "r²SCAN relaxation in a fixed cell, 2 runs (48 atoms, 3×3×3 k-mesh): 4.8 min (3 steps) and 5.5 min (5 steps) on 16 vCPUs.", "r²SCAN single point, 3 runs (48 atoms): from 3.9 min (3×3×3 k-mesh, spin-polarised) to 11 min (6×6×6 k-mesh) on 16 vCPUs (AMD EPYC), summing to 19 min.", "r²SCAN single point, 2 runs (4 atoms): 5 s (324 k-points) and 30 s (2,592 k-points) on 4 vCPUs (Intel Xeon).", "Together these used 7.9 vCPU-hours.", "Its runs, timed or not, include those on the perfect crystal."]}}